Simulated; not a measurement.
{"formula": "Cu2MgGeSe4", "space_group": "I-42m", "property": "surface energy and band edges", "of": {"face": "(1 0 1)", "termination": "half a plane of Mg, with Se at 0.67 Å beneath it as cut"}, "method": {"name": "r²SCAN on a slab, with HSE06 for the band edges that are marked so", "program": "dft", "known_error": "In our tests on ten faces, ionisation energies were on average 0.4 eV off in HSE06 and 0.8 in r²SCAN, and up to 1.1 and 1.7 too low (MgO), and seven faces' affinities 0.3 and 0.4 eV off on average, and up to 0.9 and 1.2; the surface energy is untested."}, "notes": ["The cut leaves half of one plane on each side, and a face that ends in a whole plane can have very different values.", "The cut breaks 5.6 Cu–Se (2.41 Å) and 5.6 Mg–Se (2.59 Å) bonds per nm², for the two new faces together.", "The slab is bare and stoichiometric. A learned potential (PET-OMat) chose its cut and starting positions, from which r²SCAN relaxed it, with its middle held. A reconstruction may have been missed.", "The remaining notes are on the crystal's structure and ground state.", "r²SCAN puts Cu's and Ag's filled d levels too high, so such a compound's gap is typically 0.6 to 1.1 eV too narrow, and can close."], "caution": "Some of these results are doubtful; see the notes after them.", "structure": {"cell": {"a": 5.72, "c": 11.06}, "sites": [["Cu", "4d", 0, 0.5, 0.25], ["Mg", "2a", 0, 0, 0], ["Ge", "2b", 0, 0, 0.5], ["Se", "8i", 0.2357, 0.2357, 0.3678]], "relaxed_in": "r²SCAN", "starting_structure": "a calculated one, made by putting other elements into a structure from the Materials Project or the Crystallography Open Database and relaxing it with the learned potential PET-OMat", "slab": {"atoms": 64, "thickness_A": 20.3, "surface_cell": {"a": 5.72, "b": 12.45, "gamma": 90.0}}}, "values": {"surface_energy_J_per_m2": 0.55, "ionisation_energy_eV": 5.19, "electron_affinity_eV": 4.73, "ionisation_energy_hse06_eV": 5.79, "electron_affinity_hse06_eV": 4.58, "gap_at_face_eV": 0.46, "tensile_surface_stress_averaged_over_directions_N_per_m": 0.3, "outer_atoms_move_out_from_slab_middle_A": {"Mg": -1.68}}, "ground_state": {"method": "r²SCAN", "program": "dft", "energy_above_hull_meV_per_atom": 18, "magnetic_order": "none"}, "notes_on_the_results": {"notes": ["Relaxing forms new Cu–Mg bonds of 2.61 Å.", "It moves Mg atoms by up to 2.1 Å, so the values are of a face that has rearranged, and may no longer end as it was cut.", "Another cut of this face gives 0.52 J/m², as the mean of its two sides.", "Another cut of this face gives 0.6 J/m², as the mean of its two sides.", "Another cut of this face, which the learned potential puts about as low or lower, wasn't calculated to the end or failed a check."]}, "run_times": {"this_property": ["The learned potential PET-OMat, first guess at the structure, which DFT may not use (8 atoms): 10 s on 4 vCPUs (AMD EPYC).", "The learned potential PET-OMat, screening and relaxations of candidate slabs, 4 runs (at most 128 atoms): from 47 s (1 face) to 3.7 min (13 faces) on 16 vCPUs (Intel Xeon), summing to 6.7 min.", "r²SCAN relaxation in a fixed cell (24 atoms, 16 k-points, cell with vacuum, 5 steps): 69 s on 4 vCPUs (Intel Xeon 6975P-C).", "r²SCAN single point, 2 runs: 18 s (8 atoms, 175 k-points) and 38 s (24 atoms, 25 k-points, cell with vacuum) on 4 vCPUs.", "r²SCAN relaxation in a fixed cell, 10 runs (cell with vacuum): from 26 s (32 atoms, 16 k-points, 2 steps) to 3.9 min (64 atoms, 12 k-points, 7 steps) on 16 vCPUs (AMD EPYC), summing to 12 min.", "r²SCAN single point, 23 runs: from 16 s (48 atoms, 6 k-points, cell with vacuum) to 4.1 min (64 atoms, 48 k-points, cell with vacuum) on 16 vCPUs (AMD EPYC), summing to 32 min.", "r²SCAN single point, 10 runs: from 17 s (24 atoms, 9 k-points, cell with vacuum) to 3.1 min (8 atoms, 1,120 k-points) on 4 vCPUs (AMD EPYC), summing to 11 min.", "r²SCAN single point with band energies, 4 runs (cell with vacuum): from 41 s (32 atoms, 25 k-points, bands at 28 k-points) to 3.1 min (64 atoms, 15 k-points, bands at 17 k-points) on 16 vCPUs (AMD EPYC), summing to 7.3 min.", "r²SCAN single point with band energies, 2 runs (8 atoms, bands at 1 k-point): 7 s (75 k-points) and 9 s (5×5×5 k-mesh) on 4 vCPUs (AMD EPYC).", "HSE06 single point with band energies (8 atoms, 75 k-points, bands at 1 k-point): 19 s on 16 vCPUs (AMD EPYC).", "HSE06 single point, 5 runs (cell with vacuum): from 58 s (24 atoms, 9 k-points) to 5.0 min (48 atoms, 6 k-points) on 16 vCPUs (AMD EPYC), summing to 12 min.", "Together these used 20 vCPU-hours.", "These runs were for 7 cuts of its faces together."]}}